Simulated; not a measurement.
{"formula": "Sc3Mg2Al", "space_group": "P4/mmm", "property": "relaxed structure and formation energy", "method": {"name": "r²SCAN", "program": "dft", "known_error": "On alloys and other crystals with few anions or none in our tests, it missed measured formation enthalpies by 0.05 eV per atom and volumes by 1.5% on average. Its competing phases and elements may have used any of our builds. Put on one zero, their energies agreed within 0.13 meV per atom in nine of ten, but about one magnetic run in fifty ended in another state."}, "notes": ["A learned potential took the relaxation's first steps, and DFT finished it. No distortion of lower symmetry was looked for, except any that an order of spins or orbitals brings, so the crystal may be unstable against one.", "The hull is built from a list of measured and predicted phases of these elements, in the same method. Most of those were relaxed by a learned potential and then loosely by DFT, which in a few left the potential's cell as it was.", "In our tests the cohesive energies of 22 transition metals missed by 0.4 eV per atom on average, and a compound carries its elements' errors in proportion.", "The states at the Fermi level are averaged over about 0.1 eV.", "A label such as Sc1 counts that element's sites, in the structure's order.", "The formation energy is relative to hcp Sc (ferromagnetic in r²SCAN, unlike the real metal; the moments lower that metal by about 40 meV per Sc atom), hcp Mg and fcc Al.", "Our list of phases has no other structure of this formula, so none was compared."], "caution": "Some of these results are doubtful; see the notes after them.", "values": {"formation_energy_eV_per_atom": -0.194, "energy_above_hull_meV_per_atom": 19, "cohesive_energy_eV_per_atom": 3.38, "band_gap_eV": 0.0, "states_at_fermi_level_per_eV_per_atom": 0.61, "unenhanced_sommerfeld_coefficient_mJ_per_K2_per_mol_of_atoms": 1.44, "density_g_per_cm3": 2.67, "volume_Å3_per_atom": 21.82, "magnetic_order": "ferromagnetic", "kind_of_order_is_decided_in_this_method": false, "net_moment_μB_per_formula_unit": 0.56, "dimensions_of_bonding": 3, "is_polar": false, "nearest_neighbours_Å": {"Sc–Al": 2.96, "Sc–Mg": 3.09}, "neighbours": {"Sc1": "8 Mg at 3.09 Å and 4 Sc at 3.48 Å", "Sc2": "4 Al at 2.96 Å, 4 Mg at 3.10 Å and 5 Sc (1 at 3.29 and 4 at 3.48 Å)", "Mg": "8 Sc (4 at 3.09 and 4 at 3.10 Å) and 4 Mg at 3.48 Å", "Al": "8 Sc at 2.96 Å [cube]"}, "shortest_distances_of_other_pairs_Å": {"Al–Al": 3.48, "Mg–Al": 3.54}, "lowest_mixture_of_other_formulas": [{"formula": "Sc2MgAl", "space_group": "Fm-3m", "share_of_atoms": 0.667, "formation_energy_eV_per_atom": -0.3, "structure_is_from": "the Materials Project"}, {"formula": "ScMg", "space_group": "Pm-3m", "share_of_atoms": 0.333, "formation_energy_eV_per_atom": -0.039, "structure_is_from": "the Materials Project"}], "energy_above_that_mixture_meV_per_atom": 19}, "structure": {"cell": {"a": 3.481, "c": 10.805}, "sites": [["Sc", "1a", 0, 0, 0], ["Sc", "2g", 0, 0, 0.3478], ["Mg", "2h", 0.5, 0.5, 0.1726], ["Al", "1d", 0.5, 0.5, 0.5]], "relaxed_in": "r²SCAN", "before_relaxation": {"source": "a calculated one from the Alexandria database", "space_group": "P4/mmm", "cell": {"a": 3.491, "c": 10.744}, "sites": [["Sc", "1a", 0, 0, 0], ["Sc", "2g", 0, 0, 0.3473], ["Mg", "2h", 0.5, 0.5, 0.173], ["Al", "1d", 0.5, 0.5, 0.5]]}}, "notes_on_the_results": {"notes": ["The relaxed crystal is itself among the listed phases, one from Alexandria.", "The magnetic order is undecided, since the lowest states are too close to rank with confidence. DFT often gives a metal weak moments that the real one lacks, so this one's may not be real."]}, "run_times": {"relaxation_and_ground_state": ["The learned potential PET-MAD, first guess at the structure, which DFT may not use (6 atoms): 10 s on 4 vCPUs (Intel Xeon).", "r²SCAN single point, 10 runs: from 5 s (6 atoms, 324 k-points, light settings) to 31 s (12 atoms, 162 k-points, spin-polarised, light settings) on 4 vCPUs, summing to 2.8 min.", "r²SCAN single point, 4 runs (spin-polarised): from 11 s (12 atoms, 192 k-points, light settings) to 18 s (24 atoms, 81 k-points, light settings) on 16 vCPUs, summing to 59 s.", "r²SCAN relaxation (6 atoms, 288 k-points, spin-polarised, 5 steps): 8 s on 16 vCPUs (AMD EPYC).", "r²SCAN single point with band energies (6 atoms, 784 k-points, bands at 175 k-points, spin-polarised): 10 s on 16 vCPUs (AMD EPYC).", "Together these used 33 vCPU-minutes."]}}